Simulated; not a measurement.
{"formula": "Rb2LiPCl6", "space_group": "Fm-3m", "property": "refractive index and optical absorption", "method": {"name": "r²SCAN+rVV10 by independent particles, moved to HSE06's gap, without excitons, local fields, phonons or spin–orbit coupling", "program": "dft", "known_error": "In our tests on 54 crystals with direct gaps over 1.2 eV, it missed the refractive index measured below the gap by 3% on average, while Abbe numbers were about a quarter too high, and absorption near the edge was often only half the measured."}, "notes": ["The onsets share the error of HSE06's gap. In our tests on 150 semiconductors to which it gave 1 to 4 eV, HSE06 missed the measured gap by 0.3 eV on average, and was up to about 1 eV too narrow in ionic ones.", "The remaining notes are on the crystal's structure and ground state.", "The gap of a halide in r²SCAN+rVV10 is typically 25 to 35% too narrow, by our tests."], "structure": {"cell": {"a": 9.898}, "sites": [["Rb", "8c", 0.25, 0.25, 0.25], ["Li", "4a", 0, 0, 0], ["P", "4b", 0.5, 0.5, 0.5], ["Cl", "24e", 0.2564, 0, 0]], "relaxed_in": "r²SCAN+rVV10", "starting_structure": "a guess, made by putting other elements into a known structure and scaling its cell"}, "values": {"refractive_index_at_long_wavelengths": 1.99, "electronic_permittivity": 3.96, "refractive_index_at_589_nm": 2.08, "abbe_number": 13, "onset_of_direct_absorption_at_1_per_μm_eV": 3.76, "onset_above_band_gap_eV": 0.48, "onset_of_direct_absorption_at_10_per_μm_eV": 3.78, "direct_absorption_at_589_nm_per_μm": 0, "efficiency_of_an_ideal_solar_cell_0.5_μm_thick_by_direct_absorption_percent": 0.3}, "ground_state": {"method": "r²SCAN+rVV10", "program": "dft", "energy_above_hull_meV_per_atom": 48, "magnetic_order": "none"}, "notes_on_the_results": {"notes": ["Every transition is moved up by 0.62 eV, which makes the least direct gap 3.76 eV, as in HSE06. The band gap in HSE06 is 3.28 eV, and without phonons nothing is absorbed between the two.", "The transition across r²SCAN+rVV10's least direct gap, at L, is allowed: its Kane energy 2|p|²/m is 1.55 eV, as a mean over polarisations.", "Up to 11 eV, the mean ε₂, smoothed by 0.1 eV, has 5 peaks, of which the lowest in energy and the most prominent are 5.0 at 4.0 eV, 3.6 at 4.9 eV, 4.7 at 6.2 eV and 5.1 at 9.9 eV."]}, "run_times": {"this_property": ["HSE06 single point (10 atoms, 4×4×4 k-mesh): 11 s on 16 vCPUs (Intel Xeon).", "r²SCAN+rVV10 single point with independent-particle optics (10 atoms, 4×4×4 k-mesh, 79 bands, k·p interpolation between the k-points): 20 s on 4 vCPUs (Intel Xeon).", "r²SCAN+rVV10 single point with independent-particle optics (10 atoms, 4×4×4 k-mesh, 1 k-point for the optics, 21 empty bands): 14 s on 4 vCPUs (Intel Xeon).", "Together these used 5.2 vCPU-minutes."]}}